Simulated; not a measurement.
{"formula": "MgCu2Zn", "space_group": "P4/mmm", "property": "plasma frequency and Fermi velocity", "method": {"name": "r²SCAN", "program": "The DFT code and BoltzTraP2 26.3.1", "known_error": "In our tests on 28 metals, its plasma frequencies missed the measured ones by 13% in the median and were mostly too high, most of all in the magnets Fe and FeSn, at 1.7 and 2.6 times the measured."}, "notes": ["BoltzTraP2 interpolated the bands from 324 irreducible k-points. The sums over the Fermi surface are at 300 K, without spin–orbit coupling. The plasma frequency is Drude's, unscreened. All electrons are taken to have one mean free path λ, which isn't calculated. Correlations that make electrons heavier are left out."], "values": {"plasma_frequency_eV": 8.66, "rms_fermi_velocity_1e5_m_per_s": 12.7, "resistivity_times_mean_free_path_1e-16_ohm_m2": 8.44, "lowest_plasma_frequency_eV": 8.48, "highest_plasma_frequency_eV": 8.75, "resistivity_times_mean_free_path_along_best_axis_1e-16_ohm_m2": 8.27, "resistivity_times_mean_free_path_along_worst_axis_1e-16_ohm_m2": 8.8}, "structure": {"cell": {"a": 3.027, "c": 6.006}, "sites": [["Mg", "1a", 0, 0, 0], ["Cu", "2h", 0.5, 0.5, 0.2772], ["Zn", "1b", 0, 0, 0.5]], "relaxed_in": "r²SCAN", "starting_structure": "a calculated one from the Alexandria database"}, "ground_state": {"method": "r²SCAN", "program": "dft", "energy_above_hull_meV_per_atom": 69, "magnetic_order": "none"}, "notes_on_the_results": {"notes": ["The plasma frequency is 8.75 eV in the ab plane and 8.48 along c, with a root mean square of 8.66. On their own k-mesh, these sums have 0.25 states per eV and atom at the Fermi level.", "The resistivity times λ is 8.27 × 10⁻¹⁶ Ω m² in the ab plane and 8.80 along c, with a harmonic mean of 8.44."]}, "run_times": {"this_property": ["r²SCAN single point with band energies, 3 runs (4 atoms, 810 k-points): from 7 s (bands at 320 k-points) to 8 s (bands at 324 k-points) on 4 vCPUs (AMD EPYC), summing to 23 s.", "BoltzTraP2, band interpolation and Boltzmann transport, 2 runs (4 atoms, 3 bands): 7 s (135 irreducible k-points) and 8 s (324 irreducible k-points) on 4 vCPUs (Intel Xeon).", "Together these used 2.5 vCPU-minutes."]}}